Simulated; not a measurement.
{"formula": "Mg2TaN3", "space_group": "Cmc2_1", "property": "large polarons", "method": {"name": "r²SCAN, by Fröhlich's model and Feynman's solution of it, from the band masses, the Born charges and the vibrations at Γ", "program": "dft", "known_error": "In our tests on six simple semiconductors and halides, the electrons' coupling lay within 20% of the value that follows from measurements in five (listed by Devreese, arXiv:cond-mat/0004497) and was half of it in CuCl (whose measured phonon we took from memory), and holes, edges of d or f bands and compounds of Pb, Bi or Po weren't tested."}, "notes": ["Spin–orbit coupling is left out. Where an edge is made of the levels of Ta, other than s levels, it can change that carrier's mass severalfold, and the other values change with the mass.", "Masses are in electron masses, at the polar phonons' energy from each band edge, and α is the Fröhlich coupling. The model leaves out short-range forces, which can trap a carrier whatever its α.", "Here k is in the reciprocal vectors of the cell that is given.", "The remaining notes are on the crystal's structure and ground state.", "The gap in r²SCAN is typically 20 to 30% too narrow, by our tests."], "values": {"electron_frohlich_coupling": 1.28, "electron_polaron_binding_meV": 115, "electron_polaron_mass_m_e": 1.3, "hole_frohlich_coupling": 1.93, "hole_polaron_binding_meV": 175, "hole_polaron_mass_m_e": 3.2, "mean_longitudinal_polar_phonon_meV": 88}, "structure": {"cell": {"a": 10.123, "b": 5.94, "c": 5.259}, "sites": [["Mg", "8b", 0.1696, 0.1612, 0], ["Ta", "4a", 0, 0.3321, 0.4995], ["N", "4a", 0, 0.3498, 0.876], ["N", "8b", 0.1557, 0.176, 0.3994]], "relaxed_in": "r²SCAN", "starting_structure": "a calculated one from the Materials Project"}, "ground_state": {"method": "r²SCAN", "program": "dft", "energy_above_hull_meV_per_atom": 53, "magnetic_order": "none"}, "notes_on_the_results": {"notes": ["ε∞ is 4.89 and ε₀ is 9.25, and 1/ε∞ − 1/ε₀, as a mean over directions, is 0.0962. The longitudinal polar modes that screen most lie between 58 and 108 meV.", "Electrons, at the zone-boundary point k = (1, 0, 0): the conductivity mass is 0.92, and α uses ⟨√m⟩² = 1.1. Summed over the polar modes, α is 1.28, and with a mean phonon of 88 meV the length √(ħ/2mω) is 6.1 Å. The polaron is bound by 115 meV, and its mass is 1.3. With the band's anisotropy, the coupling is taken to add to the polaron's mass as α = 1.64 would in a round band. By direction and band, the masses run from about 0.44 to 2.7 or more, so one mass stands for them only roughly.", "Holes, at the zone-boundary point k = (0, 0, 0.5): the conductivity mass is 1.9, and α uses ⟨√m⟩² = 2.6, over 2 bands. Summed over the polar modes, α is 1.93, and with a mean phonon of 88 meV the length √(ħ/2mω) is 4.1 Å. The polaron is bound by 175 meV, and its mass is 3.2. With the band's anisotropy, the coupling is taken to add to the polaron's mass as α = 2.56 would in a round band. The bands' mixing, which is left out, would make the polaron heavier. By direction and band, the masses run from about 0.56 to 20 or more, so one mass stands for them only roughly. So heavy a carrier, with so short a length, may really be a small polaron, which this model doesn't describe. Another valley at a point near k = (1, 0.31, 0), 0.13 eV further from the gap, is left out.", "The remaining notes are on the crystal's structure and ground state.", "The crystal lies 53 meV per atom above another structure of this formula, one built by analogy with a form of Mg₂NbN₃, in space group C2/m."]}, "run_times": {"this_property": ["r²SCAN DFPT Γ-point phonons, permittivity and Born charges with their ground state (12 atoms, 72 k-points, further k-points of its own for the field's response): 50 s on 4 vCPUs (AMD EPYC 9R45).", "r²SCAN single point with band energies, 8 runs (12 atoms, 72 k-points): from 8 s (bands at 8 k-points) to 15 s (bands at 56 k-points) on 4 vCPUs (AMD EPYC), summing to 84 s.", "Together these used 8.9 vCPU-minutes."]}}